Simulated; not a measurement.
{"material": "monolayer MoSe₂ on V(110)", "family": "contacts to monolayer semiconductors", "design": {"channel": "MoSe2", "contact": "V", "face": null}, "system": "monolayer MoSe₂ on V(110)", "channel": "MoSe₂", "contact": "V", "contact_structure": "bcc", "contact_face": "(110)", "method": "One unstrained sheet on a slab of the contact, relaxed in r²SCAN+rVV10 by our DFT code, with 0.1 eV of Gaussian smearing, from a structure that the learned potential PET-MAD had chosen and relaxed. The free sheet's HSE06 band edges, with spin–orbit shifts from r²SCAN in VASP, are placed by the electrostatic potential at the sheet's innermost atoms. The values are the cells' weighted mean.", "check_against_measurements": {"summary": "Against published spectra of 18 monolayers on clean conductors (such as those of Bruix et al.), hole barriers were 0.20 eV off (root mean square, and 0.64 at worst), and the change from one channel to another 0.13 eV off, while three monolayer transistors' electron barriers (Xing et al. and Liu et al.) were 0.16 to 0.63 eV under the calculated ones. The change from one contact to another is much less sure: in those spectra it was 0.23 eV off, no better than predicting no change (0.20), and in devices, mostly of thicker flakes that were calculated as one sheet, it was 0.34 eV off against 0.42, a gain that rests on one laboratory's series, with only 5 of 14 large calculated changes measured at half their size or more. One more measured contact gave no result, as its relaxation didn't settle. A later comparison, with one spectrum each of MoSSe, WSSe, PtTe₂, phosphorene, arsenene and PbI₂ (such as that of Sakano et al.), was worse: their hole barriers were 0.38 eV off (0.73 for phosphorene), and a change of channel 0.41 eV, against 0.73 for predicting none. Beyond those, only the dichalcogenides of Mo and W, PtSe₂, InSe and GaSe were compared. The other properties, the metallic compounds and most of the other contacts weren't.", "properties": {"electron barrier": {"bar": "missed, with an error of 0.23 eV in a change of contact in spectra, against 0.20 for predicting no change, though it met the bar in devices and, over all the spectra, for a change of channel", "least_change_taken_as_resolved": "0.45 eV"}, "hole barrier": {"bar": "missed, with an error of 0.23 eV in a change of contact in spectra, against 0.20 for predicting no change, though it met the bar in devices and, over all the spectra, for a change of channel", "least_change_taken_as_resolved": "0.45 eV"}}, "failed": {"a barrier's change between two contacts, against spectra": "an error in a change of 0.23 eV, against a bar of 0.40 and 0.20 for predicting no change, though it beat that against devices"}}, "limits": "This is an ideal, clean and static contact to an undoped sheet, unlike a metal that is evaporated straight onto one. The free sheet's edges are moved rigidly, which leaves out the contact's screening of the gap and the mixing of their states. Barriers read from transistors can be far lower. Only pure Fe, Co and Ni have spin, and no charge density wave is looked for, though a contact's free top layer can relax into one. The sheet can shift one thin slab's work function by up to about 0.3 eV.", "caution": "Some of these results are doubtful; see the notes after them.", "definitions": "The electron barrier is the sheet's conduction edge less the Fermi level, and the hole barrier the Fermi level less its valence edge. The spacing is between the two facing planes of atoms. The work of separation parts the two without letting either relax.", "free_sheet": {"structure": "2H", "lattice_A": [3.304, 3.304], "ionisation_energy_eV": 5.622, "electron_affinity_eV": 3.817}, "values": {"electron_barrier_eV": 0.847, "hole_barrier_eV": 0.958, "work_function_of_slab_underside_eV": 4.924, "vacuum_level_change_on_adding_sheet_eV": -0.357, "rigid_work_of_separation_J_per_m2": 1.844, "spacing_between_outer_planes_A": 2.251}, "cells": [{"contact_thickness": "5 planes", "contact_strains": [0.0333, -0.0255], "area_A2": 56.71, "weight": 0.5, "values": {"electron_barrier_eV": 0.845, "hole_barrier_eV": 0.96, "work_function_of_slab_underside_eV": 4.928, "vacuum_level_change_on_adding_sheet_eV": -0.363, "rigid_work_of_separation_J_per_m2": 1.85, "spacing_between_outer_planes_A": 2.249}, "largest_force_eV_per_A": 0.03, "structure_from_learned_potential": {"cell_A": [[-6.607, 0.0, 0.0], [1.652, -8.583, 0.0], [0.0, 0.0, 27.94]], "symbols": ["Mo", "Se", "Se", "Mo", "Se", "Se", "Mo", "Se", "Se", "Mo", "Se", "Se", "Mo", "Se", "Se", "Mo", "Se", "Se", "V", "V", "V", "V", "V", "V", "V", "V", "V", "V", "V", "V", "V", "V", "V", "V", "V", "V", "V", "V", "V", "V", "V", "V", "V", "V", "V", "V", "V", "V", "V", "V", "V", "V", "V", "V", "V", "V", "V", "V", "V", "V", "V", "V", "V"], "positions_A": [[-8.729, -6.401, 19.32], [-8.681, -4.438, 20.892], [-8.663, -4.518, 17.597], [-10.364, -3.524, 19.238], [-10.363, -1.626, 20.892], [-10.302, -1.601, 17.535], [-5.399, -6.354, 19.292], [-5.376, -4.452, 20.912], [-5.424, -4.432, 17.406], [-6.996, -3.473, 19.264], [-7.028, -1.619, 20.94], [-7.04, -1.578, 17.434], [-8.671, -0.676, 19.296], [-8.7, 1.242, 20.94], [-8.72, 1.247, 17.657], [-5.419, -0.67, 19.268], [-5.431, 1.226, 20.939], [-5.425, 1.268, 17.57], [0.021, 0.006, 15.33], [-4.207, -0.943, 15.216], [-1.833, -1.868, 15.273], [0.527, -2.874, 15.327], [-3.678, -3.795, 15.466], [-1.312, -4.77, 15.249], [1.112, -5.769, 15.301], [-3.131, -6.682, 15.247], [-0.711, -7.601, 15.245], [1.376, -7.153, 13.248], [-2.845, -8.106, 13.248], [-2.111, -0.477, 13.248], [0.275, -1.43, 13.248], [-3.946, -2.384, 13.248], [-1.56, -3.338, 13.248], [0.826, -4.292, 13.248], [-3.395, -5.245, 13.248], [-1.01, -6.199, 13.248], [1.101, -5.722, 11.126], [-3.12, -6.676, 11.126], [-0.734, -7.63, 11.126], [0.0, 0.0, 11.126], [-4.221, -0.954, 11.126], [-1.835, -1.907, 11.126], [0.551, -2.861, 11.126], [-3.671, -3.815, 11.126], [-1.285, -4.768, 11.126], [-5.781, -4.292, 8.967], [-3.395, -5.245, 8.967], [-1.01, -6.199, 8.967], [1.376, -7.153, 8.967], [-2.845, -8.106, 8.967], [-2.111, -0.477, 8.967], [0.275, -1.43, 8.967], [-3.946, -2.384, 8.967], [-1.56, -3.338, 8.967], [0.551, -2.861, 7.0], [-3.671, -3.815, 7.0], [-1.285, -4.768, 7.0], [1.101, -5.722, 7.0], [-3.12, -6.676, 7.0], [-0.734, -7.63, 7.0], [0.0, 0.0, 7.0], [-4.221, -0.954, 7.0], [-1.835, -1.907, 7.0]]}, "structure_after_dft": {"cell_A": [[-6.607, 0.0, 0.0], [1.652, -8.583, 0.0], [0.0, 0.0, 27.94]], "symbols": ["Mo", "Se", "Se", "Mo", "Se", "Se", "Mo", "Se", "Se", "Mo", "Se", "Se", "Mo", "Se", "Se", "Mo", "Se", "Se", "V", "V", "V", "V", "V", "V", "V", "V", "V", "V", "V", "V", "V", "V", "V", "V", "V", "V", "V", "V", "V", "V", "V", "V", "V", "V", "V", "V", "V", "V", "V", "V", "V", "V", "V", "V", "V", "V", "V", "V", "V", "V", "V", "V", "V"], "positions_A": [[-8.69, -6.362, 19.253], [-8.661, -4.416, 20.863], [-8.657, -4.472, 17.532], [-10.3, -3.451, 19.195], [-10.32, -1.568, 20.876], [-10.252, -1.541, 17.489], [-5.385, -6.332, 19.218], [-5.353, -4.408, 20.837], [-5.37, -4.382, 17.411], [-7.017, -3.456, 19.217], [-6.997, -1.575, 20.876], [-7.021, -1.553, 17.416], [-8.653, -0.604, 19.263], [-8.669, 1.303, 20.903], [-8.684, 1.286, 17.549], [-5.35, -0.634, 19.214], [-5.4, 1.276, 20.874], [-5.407, 1.288, 17.517], [0.049, -0.02, 15.259], [-4.18, -1.012, 15.151], [-1.802, -1.863, 15.241], [0.522, -2.87, 15.287], [-3.687, -3.823, 15.387], [-1.343, -4.741, 15.169], [1.07, -5.742, 15.29], [-3.133, -6.71, 15.208], [-0.719, -7.605, 15.138], [1.376, -7.153, 13.217], [-2.845, -8.106, 13.217], [-2.111, -0.477, 13.217], [0.275, -1.43, 13.217], [-3.946, -2.384, 13.217], [-1.56, -3.338, 13.217], [0.826, -4.292, 13.217], [-3.395, -5.245, 13.217], [-1.01, -6.199, 13.217], [1.101, -5.722, 11.145], [-3.12, -6.676, 11.145], [-0.734, -7.63, 11.145], [0.0, 0.0, 11.145], [-4.221, -0.954, 11.145], [-1.835, -1.907, 11.145], [0.551, -2.861, 11.145], [-3.671, -3.815, 11.145], [-1.285, -4.768, 11.145], [-5.781, -4.292, 9.052], [-3.395, -5.245, 9.052], [-1.01, -6.199, 9.052], [1.376, -7.153, 9.052], [-2.845, -8.106, 9.052], [-2.111, -0.477, 9.052], [0.275, -1.43, 9.052], [-3.946, -2.384, 9.052], [-1.56, -3.338, 9.052], [0.551, -2.861, 7.092], [-3.671, -3.815, 7.092], [-1.285, -4.768, 7.092], [1.101, -5.722, 7.092], [-3.12, -6.676, 7.092], [-0.734, -7.63, 7.092], [0.0, 0.0, 7.092], [-4.221, -0.954, 7.092], [-1.835, -1.907, 7.092]]}}, {"contact_thickness": "6 planes", "contact_strains": [0.0333, -0.0255], "area_A2": 56.71, "weight": 0.5, "values": {"electron_barrier_eV": 0.849, "hole_barrier_eV": 0.956, "work_function_of_slab_underside_eV": 4.92, "vacuum_level_change_on_adding_sheet_eV": -0.351, "rigid_work_of_separation_J_per_m2": 1.839, "spacing_between_outer_planes_A": 2.253}, "largest_force_eV_per_A": 0.025, "structure_from_learned_potential": {"cell_A": [[-6.607, 0.0, 0.0], [1.652, -8.583, 0.0], [0.0, 0.0, 30.063]], "symbols": ["Mo", "Se", "Se", "Mo", "Se", "Se", "Mo", "Se", "Se", "Mo", "Se", "Se", "Mo", "Se", "Se", "Mo", "Se", "Se", "V", "V", "V", "V", "V", "V", "V", "V", "V", "V", "V", "V", "V", "V", "V", "V", "V", "V", "V", "V", "V", "V", "V", "V", "V", "V", "V", "V", "V", "V", "V", "V", "V", "V", "V", "V", "V", "V", "V", "V", "V", "V", "V", "V", "V", "V", "V", "V", "V", "V", "V", "V", "V", "V"], "positions_A": [[-7.015, -9.249, 21.418], [-7.044, -7.332, 23.062], [-7.065, -7.329, 19.776], [-8.725, -6.392, 21.441], [-8.678, -4.431, 23.015], [-8.661, -4.51, 19.716], [-3.768, -9.246, 21.389], [-3.775, -7.349, 23.06], [-3.77, -7.307, 19.692], [-5.396, -6.348, 21.413], [-5.374, -4.444, 23.031], [-5.422, -4.424, 19.528], [-6.997, -3.465, 21.385], [-7.027, -1.611, 23.063], [-7.039, -1.57, 19.553], [-3.751, -3.518, 21.359], [-3.754, -1.617, 23.012], [-3.693, -1.592, 19.661], [0.021, 0.006, 17.449], [-4.207, -0.942, 17.339], [-1.836, -1.866, 17.395], [0.525, -2.873, 17.45], [-3.679, -3.794, 17.586], [-1.311, -4.77, 17.369], [1.112, -5.77, 17.427], [-3.132, -6.682, 17.368], [-0.712, -7.6, 17.366], [1.376, -7.153, 15.364], [-2.845, -8.106, 15.364], [-2.111, -0.477, 15.364], [0.275, -1.43, 15.364], [-3.946, -2.384, 15.364], [-1.56, -3.338, 15.364], [0.826, -4.292, 15.364], [-3.395, -5.245, 15.364], [-1.01, -6.199, 15.364], [1.101, -5.722, 13.243], [-3.12, -6.676, 13.243], [-0.734, -7.63, 13.243], [0.0, 0.0, 13.243], [-4.221, -0.954, 13.243], [-1.835, -1.907, 13.243], [0.551, -2.861, 13.243], [-3.671, -3.815, 13.243], [-1.285, -4.768, 13.243], [-5.781, -4.292, 11.122], [-3.395, -5.245, 11.122], [-1.01, -6.199, 11.122], [1.376, -7.153, 11.122], [-2.845, -8.106, 11.122], [-2.111, -0.477, 11.122], [0.275, -1.43, 11.122], [-3.946, -2.384, 11.122], [-1.56, -3.338, 11.122], [0.551, -2.861, 8.971], [-3.671, -3.815, 8.971], [-1.285, -4.768, 8.971], [1.101, -5.722, 8.971], [-3.12, -6.676, 8.971], [-0.734, -7.63, 8.971], [0.0, 0.0, 8.971], [-4.221, -0.954, 8.971], [-1.835, -1.907, 8.971], [0.275, -1.43, 7.0], [-3.946, -2.384, 7.0], [-1.56, -3.338, 7.0], [-5.781, -4.292, 7.0], [-3.395, -5.245, 7.0], [-1.01, -6.199, 7.0], [1.376, -7.153, 7.0], [-2.845, -8.106, 7.0], [-2.111, -0.477, 7.0]]}, "structure_after_dft": {"cell_A": [[-6.607, 0.0, 0.0], [1.652, -8.583, 0.0], [0.0, 0.0, 30.063]], "symbols": ["Mo", "Se", "Se", "Mo", "Se", "Se", "Mo", "Se", "Se", "Mo", "Se", "Se", "Mo", "Se", "Se", "Mo", "Se", "Se", "V", "V", "V", "V", "V", "V", "V", "V", "V", "V", "V", "V", "V", "V", "V", "V", "V", "V", "V", "V", "V", "V", "V", "V", "V", "V", "V", "V", "V", "V", "V", "V", "V", "V", "V", "V", "V", "V", "V", "V", "V", "V", "V", "V", "V", "V", "V", "V", "V", "V", "V", "V", "V", "V"], "positions_A": [[-7.001, -9.158, 21.37], [-7.015, -7.251, 23.007], [-7.034, -7.268, 19.651], [-8.687, -6.332, 21.36], [-8.658, -4.387, 22.968], [-8.655, -4.44, 19.638], [-3.702, -9.188, 21.324], [-3.746, -7.278, 22.981], [-3.75, -7.269, 19.626], [-5.382, -6.304, 21.323], [-5.353, -4.383, 22.945], [-5.364, -4.356, 19.515], [-7.011, -3.429, 21.323], [-6.999, -1.548, 22.984], [-7.021, -1.523, 19.522], [-3.693, -3.424, 21.303], [-3.713, -1.54, 22.984], [-3.649, -1.511, 19.606], [0.048, -0.018, 17.361], [-4.174, -1.019, 17.256], [-1.797, -1.861, 17.34], [0.529, -2.872, 17.394], [-3.69, -3.827, 17.473], [-1.346, -4.74, 17.274], [1.069, -5.748, 17.406], [-3.138, -6.714, 17.309], [-0.725, -7.601, 17.242], [1.376, -7.153, 15.318], [-2.845, -8.106, 15.318], [-2.111, -0.477, 15.318], [0.275, -1.43, 15.318], [-3.946, -2.384, 15.318], [-1.56, -3.338, 15.318], [0.826, -4.292, 15.318], [-3.395, -5.245, 15.318], [-1.01, -6.199, 15.318], [1.101, -5.722, 13.238], [-3.12, -6.676, 13.238], [-0.734, -7.63, 13.238], [0.0, 0.0, 13.238], [-4.221, -0.954, 13.238], [-1.835, -1.907, 13.238], [0.551, -2.861, 13.238], [-3.671, -3.815, 13.238], [-1.285, -4.768, 13.238], [-5.781, -4.292, 11.165], [-3.395, -5.245, 11.165], [-1.01, -6.199, 11.165], [1.376, -7.153, 11.165], [-2.845, -8.106, 11.165], [-2.111, -0.477, 11.165], [0.275, -1.43, 11.165], [-3.946, -2.384, 11.165], [-1.56, -3.338, 11.165], [0.551, -2.861, 9.077], [-3.671, -3.815, 9.077], [-1.285, -4.768, 9.077], [1.101, -5.722, 9.077], [-3.12, -6.676, 9.077], [-0.734, -7.63, 9.077], [0.0, 0.0, 9.077], [-4.221, -0.954, 9.077], [-1.835, -1.907, 9.077], [0.275, -1.43, 7.116], [-3.946, -2.384, 7.116], [-1.56, -3.338, 7.116], [-5.781, -4.292, 7.116], [-3.395, -5.245, 7.116], [-1.01, -6.199, 7.116], [1.376, -7.153, 7.116], [-2.845, -8.106, 7.116], [-2.111, -0.477, 7.116]]}}], "notes_on_the_results": {"notes": ["the sheet is chemically bound, by over 1 J/m², so mixed states may lie in its gap, and the barriers only say where the free sheet's edges would lie"]}, "run_times": ["starting structure from the learned potential PET-MAD, 2 runs (63 to 72 atoms): 40 to 54 s each on 16 vCPUs (AMD EPYC).", "r²SCAN+rVV10 relaxation in our DFT code, 2 runs (63 to 72 atoms): 354 to 808 s each on 16 vCPUs (AMD EPYC, Intel Xeon).", "r²SCAN+rVV10 single point in our DFT code (63 atoms): 159 s on 16 vCPUs (AMD EPYC).", "r²SCAN+rVV10 single points on the whole and its two parts in our DFT code, 2 runs (63 to 72 atoms): 188 to 234 s each on 16 vCPUs (AMD EPYC).", "r²SCAN+rVV10 single point in our DFT code (72 atoms): 191 s on 60 vCPUs (Intel Xeon)."]}